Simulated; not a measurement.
{"formula": "Mg2RuIr5B2", "space_group": "P4/mbm", "property": "relaxed structure and formation energy", "method": {"name": "r²SCAN", "program": "our DFT code", "known_error": "On alloys and other crystals with few anions or none in our tests, it missed measured formation enthalpies by 0.05 eV per atom and volumes by 1.5% on average. Its competing phases and elements may have used any of our builds. Put on one zero, their energies agreed within 0.13 meV per atom in nine of ten, but about one magnetic run in fifty ended in another state."}, "notes": ["A learned potential took the relaxation's first steps, and DFT finished it. No distortion of lower symmetry was looked for, except any that an order of spins or orbitals brings, so the crystal may be unstable against one.", "The values with spin–orbit coupling rest on a further run, with no atom moved and the spins started along c. All the others leave it out. In our tests on six compounds, our DFT code and VASP differed by 0.01 eV per atom on average in the coupling's effect on the formation energy.", "The hull is built from a list of measured and predicted phases of these elements, in the same method. Most of those were relaxed by a learned potential and then loosely by DFT, which in a few left the potential's cell as it was.", "In our tests the cohesive energies of 22 transition metals missed by 0.4 eV per atom on average, and a compound carries its elements' errors in proportion.", "The states at the Fermi level are averaged over about 0.1 eV.", "A label such as Ir1 counts that element's sites, in the structure's order.", "Our list of phases has no other structure of this formula, so none was compared.", "The magnetic orders were compared without spin–orbit coupling, which is strong on Ru, and can change which is lowest.", "r²SCAN can give a metal moments that are too large, or that the real one lacks, and can choose the wrong order."], "structure": {"cell": {"a": 9.545, "c": 2.902}, "sites": [["Mg", "4g", 0.1774, 0.6774, 0], ["Ru", "2a", 0, 0, 0], ["Ir", "2c", 0, 0.5, 0.5], ["Ir", "8j", 0.0721, 0.2203, 0.5], ["B", "4g", 0.3773, 0.8773, 0]], "relaxed_in": "r²SCAN", "before_relaxation": {"source": "a calculated one from the Alexandria database", "space_group": "P4/mbm", "cell": {"a": 9.667, "c": 2.892}, "sites": [["Mg", "4g", 0.178, 0.678, 0], ["Ru", "2a", 0, 0, 0], ["Ir", "2c", 0, 0.5, 0.5], ["Ir", "8j", 0.0712, 0.2211, 0.5], ["B", "4g", 0.3773, 0.8773, 0]]}}, "values": {"formation_energy_eV_per_atom": -0.367, "energy_above_hull_meV_per_atom": 45, "cohesive_energy_eV_per_atom": 6.14, "band_gap_eV": 0.0, "states_at_fermi_level_per_eV_per_atom": 0.28, "unenhanced_sommerfeld_coefficient_mJ_per_K2_per_mol_of_atoms": 0.66, "density_g_per_cm3": 14.22, "volume_Å3_per_atom": 13.22, "magnetic_order": "antiferromagnetic", "kind_of_order_is_decided_in_this_method": true, "net_moment_μB_per_formula_unit": 0.0, "formation_energy_with_spin_orbit_eV_per_atom": -0.351, "band_gap_with_spin_orbit_eV": 0.0, "states_at_fermi_level_with_spin_orbit_per_eV_per_atom": 0.35, "dimensions_of_bonding": 3, "is_polar": false, "nearest_neighbours_Å": {"Ir–B": 2.14, "Ru–Ir": 2.65, "Mg–B": 2.7}, "neighbours": {"Mg": "3 B (1 at 2.70 and 2 at 2.91 Å), 10 Ir (2 at 2.80, 4 at 2.83 and 4 at 2.96 Å) and 2 Mg at 2.90 Å", "Ru": "8 Ir at 2.65 Å and 2 Ru at 2.90 Å", "Ir1": "4 B at 2.20 Å, 6 Ir (4 at 2.76 and 2 at 2.90 Å) and 4 Mg at 2.80 Å", "Ir2": "2 B at 2.14 Å (85° apart), 2 Ru at 2.65 Å, 4 Ir (1 at 2.76, 1 at 2.80 and 2 at 2.90 Å) and 4 Mg (2 at 2.83 and 2 at 2.96 Å)", "B": "6 Ir (4 at 2.14 and 2 at 2.20 Å) and 3 Mg (1 at 2.70 and 2 at 2.91 Å)"}, "shortest_distances_of_other_pairs_Å": {"Mg–Ru": 3.51}, "lowest_mixture_of_other_formulas": [{"formula": "Mg6Ir11B6", "space_group": "Pmmm", "share_of_atoms": 0.767, "formation_energy_eV_per_atom": -0.522, "structure_is_by_analogy": true}, {"formula": "RuIr", "space_group": "Pmma", "share_of_atoms": 0.183, "formation_energy_eV_per_atom": -0.052, "structure_is_from": "our own calculations"}, {"formula": "RuIr5", "space_group": "Cmmm", "share_of_atoms": 0.05, "formation_energy_eV_per_atom": -0.038, "structure_is_from": "Alexandria"}], "energy_above_that_mixture_meV_per_atom": 45}, "notes_on_the_results": {"notes": ["The formation energy is relative to hcp Mg, hcp Ru, fcc Ir and α-rhombohedral B.", "It has no gap, as the valence and conduction bands overlap, by at least 0.50 eV.", "With spin–orbit coupling it has no gap, as the valence and conduction bands overlap by at least 0.35 eV. Without it there is none, as they overlap by at least 0.50 eV. The two overlaps come from different k-points, so a change in them needn't all be the coupling's."]}, "run_times": {"relaxation_and_ground_state": ["The learned potential PET-MAD, first guess at the structure, which DFT may not use (20 atoms): 7 s on 4 vCPUs (AMD EPYC).", "Our DFT code, r²SCAN single point, 2 runs (20 atoms): 21 s (162 k-points, light settings) and 24 s (32 k-points, spin-polarised) on 4 vCPUs (Intel Xeon).", "Our DFT code, r²SCAN single point, 12 runs (spin-polarised): from 8 s (20 atoms, 162 k-points, light settings) to 77 s (40 atoms, 80 k-points, light settings) on 16 vCPUs, summing to 5.5 min.", "Our DFT code, r²SCAN relaxation, 5 runs (spin-polarised): from 23 s (20 atoms, 144 k-points, 5 steps) to 89 s (40 atoms, 180 k-points, 3 steps) on 16 vCPUs (Intel Xeon), summing to 4.0 min.", "Our DFT code, r²SCAN single point with band energies, 3 runs (40 atoms, 180 k-points, spin-polarised): from 66 s (bands at 35 k-points) to 89 s (bands at 54 k-points) on 16 vCPUs (Intel Xeon), summing to 3.9 min.", "Our DFT code, r²SCAN single point with density of states (40 atoms, 45 k-points, 360-point k-mesh for the density of states, spin-polarised): 47 s on 16 vCPUs (Intel Xeon).", "Our DFT code, r²SCAN+SOC single point with density of states (40 atoms, 45 k-points, 360-point k-mesh for the density of states): 2.4 min on 16 vCPUs (Intel Xeon).", "Our DFT code, r²SCAN+SOC single point with band energies (40 atoms, 45 k-points, bands at 12 k-points): 1.8 min on 16 vCPUs (Intel Xeon).", "Together these used 5.0 vCPU-hours."]}}